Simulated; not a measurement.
{"formula": "Mg30CoNbO32", "space_group": "P4/mmm", "property": "orbital make-up of the electronic states", "method": {"name": "r²SCAN+U (U = 2.3 eV on Co), with Löwdin's projections of the states", "program": "our DFT code", "known_error": "In our tests on eleven compounds of Cr to Ni, VASP's U, which acts on other orbitals than our DFT code's, gave the d states 1 to 9 points more of the valence edge, in one made the lowest empty state another band's, and moved the d states' centre up by up to 0.4 eV and the anion's p down by up to 0.6 in the five where those were compared, while another choice of orbitals often changes a share by 10 to 60% of itself."}, "notes": ["Our DFT code projects the states on free atoms' orbitals, made orthogonal by Löwdin's method, and our own script averages over energy, so counts and shares are approximate.", "A shell's centre is the mean energy of the middle 80% of its filled states, over all its element's atoms, and its marks are the means around their 10% and 90% points. Its count includes its share of the bonds, so a formally empty shell has one too.", "What a shell has below the lowest energy that is counted, as in the 2s bands of N, O and F, is left out, so its count can be short.", "Energies are from the valence-band top, and states are counted down to −12 eV. A shell may have gaps between its marks, so its centre is a mean and needn't be a level. Weight in a distant band can pull a mark far out, and the centre too.", "The U lowers the filled states of the shell that it acts on and raises the empty ones, so these figures depend on its size.", "The shares of the highest filled and the lowest empty state are means over any states that are degenerate with them. Those within 0.3 eV can differ, since a flatter band nearby can outweigh that state.", "The rest of the states lies in shells that aren't named, such as most elements' outer s, or in no orbital, as between the atoms. Most metals' empty p shells aren't projected on, so their neighbours' counts and shares take in part of that weight.", "The remaining notes are on the crystal's structure and ground state.", "r²SCAN+U can choose the wrong magnetic order, or give one to a crystal that really has none."], "caution": "The crystal's structure or ground state is in some doubt; see the notes after the results.", "values": {"filled_shells": {"Co 3d": {"electrons_per_atom": 7.9, "centre_eV": -0.84, "lower_mark_eV": -3.7, "upper_mark_eV": -0.1}, "Nb 4d": {"electrons_per_atom": 3.4, "centre_eV": -3.61, "lower_mark_eV": -7.9, "upper_mark_eV": 0.0}, "O 2p": {"electrons_per_atom": 5.5, "centre_eV": -5.35, "lower_mark_eV": -7.3, "upper_mark_eV": -4.0}}, "shares_within_0.3_eV_of_the_valence_band_top_percent": {"Co 3d": 55, "Nb 4d": 31, "O 2p": 11, "the rest": 3}, "shares_within_0.3_eV_of_the_conduction_band_bottom_percent": {"Nb 4d": 77, "O 2p": 18, "Co 3d": 1, "the rest": 4}, "shares_of_the_highest_filled_state_percent": {"Nb 4d": 73, "O 2p": 20, "Co 3d": 4, "the rest": 3}, "shares_of_the_lowest_empty_state_percent": {"Nb 4d": 78, "O 2p": 17, "the rest": 5}}, "structure": {"cell": {"a": 8.445, "c": 8.468}, "sites": [["Mg", "1a", 0, 0, 0], ["Mg", "1c", 0.5, 0.5, 0], ["Mg", "2e", 0, 0.5, 0.5], ["Mg", "2f", 0, 0.5, 0], ["Mg", "4j", 0.2485, 0.2485, 0], ["Mg", "4k", 0.2413, 0.2413, 0.5], ["Mg", "8s", 0.2469, 0, 0.2514], ["Mg", "8t", 0.2463, 0.5, 0.246], ["Co", "1b", 0, 0, 0.5], ["Nb", "1d", 0.5, 0.5, 0.5], ["O", "2g", 0, 0, 0.2381], ["O", "2h", 0.5, 0.5, 0.2408], ["O", "4i", 0, 0.5, 0.2485], ["O", "4l", 0.2518, 0, 0], ["O", "4m", 0.2629, 0, 0.5], ["O", "4n", 0.2497, 0.5, 0], ["O", "4o", 0.2496, 0.5, 0.5], ["O", "8r", 0.2505, 0.2505, 0.2511]], "relaxed_in": "r²SCAN+U (U = 2.3 eV on Co)", "starting_structure": "a calculated one from the Materials Project"}, "ground_state": {"method": "r²SCAN+U", "program": "our DFT code", "energy_above_hull_meV_per_atom": 69, "magnetic_order": "ferrimagnetic"}, "notes_on_the_results": {"notes": ["The remaining notes are on the crystal's structure and ground state.", "The lowest calculated mixture of competing phases rests on the fitted energy of Co, with which that metal's compounds are usually off by 0.1 eV for each of its atoms, and seldom by over 0.3. Alloys and other metal-rich compounds of Co are left out in r²SCAN+U, and one of them might lower the mixture.", "The crystal has moments on Nb, which has no U, and in our tests on such compounds the gap in r²SCAN+U was typically a third of HSE06's."]}, "run_times": {"this_property": ["Our DFT code, r²SCAN+U single point with density of states (64 atoms, 4×4×4 k-mesh, 7×7×7 k-mesh for the density of states, spin-polarised): 6.2 min on 16 vCPUs (Intel Xeon)."]}}